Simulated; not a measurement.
{"what": "The passage of one P atom through monolayer h-BN with a Stone–Wales defect.", "series": ["Non-metal atoms through monolayer h-BN with a Stone–Wales defect (the atom changes)", "P atoms through openings in monolayer h-BN (the opening changes)", "P atoms through sheets with a Stone–Wales defect (the sheet changes)"], "method": "Plane-wave PAW DFT in VASP 6.6.1, with Gaussian smearing of 0.01 eV, and a correction of the energy for the cell's dipole. Structures, and every value that names no other method, are from r²SCAN+rVV10 on Γ alone, at its own lattice constant. Structures, paths and vibrations are on quicker settings (450 eV, coarser grids and softer datasets), and the values under energies are single points at 500 eV. At each minimum and top the next lower total moment was tried too. So was the next higher, if the free guest and the empty sheet have that much, if moments were opposed, or if the gap for turning a spin was under 1.2 eV. Where a low-lying state had two or more unpaired electrons on separate atoms, one start with those opposed was tried as well. The periodic cell is neutral, with one guest, and the sheet free-standing, with no substrate or field. Spin is collinear, with no spin–orbit coupling. Energies are static, with no zero-point or thermal terms, except where they say so.", "search": "The learned potential PET-MAD-S 1.6 proposed the structures: it dropped the atom on up to ten spots of each face (or of one, where they're alike) and put it at 16 random places in the sheet, all within 2.5 Å of the defect's middle, and relaxed 9 ways through, of which 2 had their minima relaxed in DFT. The minima and tops given here were then relaxed in r²SCAN+rVV10, with every atom free and the cell fixed, by our own optimiser. A hop's images were roughly relaxed across it, each with a spring to its proposed place, and its saddle was then converged with no spring. A saddle's order was tested only in the guest's own vibrations. The atom was also dropped into the widest channel in r²SCAN+rVV10 itself, and straight over the potential's best landing if that lay within the sheet and no other drop had reached it. The path is the lowest over all those hops, which may be joined through copies by symmetry. Hops that looked far lower than the highest weren't climbed. No path was tried on which the atom stays behind in place of one of the sheet's, or carries one away, so a lower route may exist.", "lab_check": "This kind missed its only measured barrier: r²SCAN+rVV10 gives 4.2 eV for H through flat graphene, four times the 1.0 eV that one lab infers for it (Sun et al., arXiv:1912.09220), perhaps of another process. H's binding to graphene is within 3% of a value inferred from its lifetime on graphite, and Si's bond in graphene's vacancy within 4% of its imaged length. Six of seven observed sites or moments are right. The exception is H on h-BN, which is seen on B in a thin film, and here rests unbonded. Nothing is checked for the chalcogenides, or for a barrier at a defect.", "known_errors": "The search can miss a lower path or minimum. Two random cases that were searched again, harder and from another seed, gave the same within 1 meV, which is too few to say how often. The cell's size is still untested for atoms. The other functionals are at the main one's lattice constant, so part of their spread is strain. In graphene and h-BN, RPBE gains about 0.8 eV for each Å by which the sheet's bonds lengthen in all, which can be most of a low barrier, and rev-vdW-DF2 a third of that. ", "definitions": "A minimum counts if the guest has pulled none of the sheet's atoms from its place and lies within 3.3 Å of the defect's axis, or else only where no other was found. A landing is the lowest such one that an atom dropped from that side relaxed into, which can lie within the sheet, or any lower one on the paths at over 0.5 Å from the middle on that side, if the way from there has the same top. A barrier is the path's top over that landing, so it leaves out the energy to get away again afterwards. The binding energy is the free atom's and the empty sheet's, less that of the deepest minimum that counts, which needn't lie on the path. A height is over the sheet's middle plane, as that lies about the atom. ", "empty_sheet": {"cell": "B36N36", "lattice_constant_A": 2.498, "faces_are_alike": false, "widest_straight_channel_radius_to_the_nuclei_A": 1.51, "buckling_A": 1.7, "cell_moment_muB": 0, "gap_between_the_cells_levels_at_Γ_eV": {"r²SCAN+rVV10": 3.95, "HSE06+D3(BJ)": 4.72}, "about": "It was relaxed from the lowest form that an earlier search, in our DFT code, had found from starts near the plain cut. One whose atoms have hopped to other sites could be lower.", "largest_move_as_the_opening_relaxed_A": 0.92}, "free_atom_moment_muB": {"r²SCAN+rVV10": 3.0, "HSE06+D3(BJ)": 3.0, "rev-vdW-DF2": 3.0, "RPBE+D3(0)": 3.0}, "outcome": "In the atom's deepest minimum the rotated bond has turned back, so the defect is gone, which gains the sheet alone 7.1 eV in r²SCAN+rVV10. So no binding energy is given. There is no barrier to give, as no path gave a reliable top. The roughly relaxed images of a path with no reliable top rise to about 1.4 eV over the upper landing, in r²SCAN+rVV10 on the quicker settings, though they may have skipped a higher point, or lie over a lower way.", "landing_from_below": {"height_A": -2.1, "nearest_neighbours_A": {"B": [1.9, 1.93]}, "moment_in_the_guest's_paw_sphere_muB": 0.39, "guest_bader_charge_e": -0.32, "largest_move_of_a_sheet_atom_A": 0.8, "sheet_bonds_opened": ["B–B from 1.69 to 2.24 Å"], "cell_moment_muB": {"r²SCAN+rVV10": 1.0, "HSE06+D3(BJ)": 1.0, "rev-vdW-DF2": 1.0, "RPBE+D3(0)": 1.0}, "gap_between_the_cells_levels_at_Γ_eV": {"r²SCAN+rVV10": 1.86, "HSE06+D3(BJ)": 2.61}}, "deepest_minimum": {"height_A": -1.98, "nearest_neighbours_A": {"N": [1.92], "B": [2.08]}, "moment_in_the_guest's_paw_sphere_muB": 0.4, "guest_bader_charge_e": 0.12, "largest_move_of_a_sheet_atom_A": 1.11, "sheet_bonds_opened": ["B–B from 1.69 to 2.49 Å", "N–N from 1.45 to 2.55 Å"], "sheet_bonds_made": ["B–N from 2.47 to 1.53 Å", "B–N from 2.65 to 1.43 Å"], "cell_moment_muB": {"r²SCAN+rVV10": 1.0, "HSE06+D3(BJ)": 1.0, "rev-vdW-DF2": 1.0, "RPBE+D3(0)": 1.0}, "gap_between_the_cells_levels_at_Γ_eV": {"r²SCAN+rVV10": 1.39, "HSE06+D3(BJ)": 2.11}}, "path": {"about": "From above to below, in r²SCAN+rVV10 on the quicker settings. Energies count from the landing from above, and the images' include the smearing's entropy. Images are only roughly relaxed, on springs, and can lie a few per cent over a saddle. Of two humps in a hop that mirror each other only one was climbed.", "steps": [{"minimum_eV": 0.0, "height_A": 1.71, "nearest_neighbours_A": {"N": [1.75], "B": [1.88]}}, {"hop": "it gave no reliable top"}, {"minimum_eV": 0.21, "height_A": 1.72, "nearest_neighbours_A": {"N": [2.04], "B": [2.05, 2.08]}}, {"hop": "climbed", "top_eV": 0.3, "images_height_A": [1.72, 1.97, 1.76, 1.63, 1.47, 1.44, 1.39], "images_eV": [0.21, 0.3, 0.01, 0.09, 0.25, -3.38, -3.72], "images_cell_moment_muB": [1.0, 1.0, 1.0, 1.0, 1.0, 1.0, 1.0], "its_dips_relaxed": [{"minimum_eV": -0.29, "height_A": 1.99, "nearest_neighbours_A": {"N": [1.75], "B": [1.93]}}]}, {"minimum_eV": -3.72, "height_A": 1.39, "nearest_neighbours_A": {"N": [1.67], "B": [1.94, 1.94]}}, {"hop": "it gave no reliable top"}, {"minimum_eV": -1.25, "height_A": -1.47, "nearest_neighbours_A": {"B": [1.88, 1.89, 1.92]}}, {"hop": "not climbed, as it looked far lower than the highest"}, {"minimum_eV": -1.39, "height_A": -2.1, "nearest_neighbours_A": {"B": [1.9, 1.93]}}], "crosses_this_far_from_the_axis_A": 0.8}, "structures": {"about": "Cartesian positions in Å, from r²SCAN+rVV10, of the guest and then of 24 of the sheet's atoms about its way.", "cell": [[14.99, 0.0, 0.0], [-7.495, 12.982, 0.0], [0.0, 0.0, 14.0]], "empty": ["B -0.38 -0.44 -0.42", "N 0.29 0.62 0.12", "B -1.72 2.44 0.19", "N -0.36 1.89 0.39", "B 1.82 -3.98 -0.36", "B 0.43 -1.91 -0.62", "N 1.75 -2.51 -0.37", "B 1.76 0.65 0.35", "N 2.94 -0.26 0.14", "B 0.74 2.72 0.74", "N 1.97 1.98 0.81", "N 0.67 4.13 0.79", "B 2.96 -1.72 -0.10", "N 4.25 -2.46 -0.06", "B 4.28 0.40 0.23", "N 5.55 -0.32 0.07", "B 3.22 2.63 0.69", "N 4.40 1.84 0.44", "B -3.01 0.27 -0.34", "N -1.82 -0.55 -0.61", "N -2.97 1.72 -0.07", "B -0.67 -4.13 -0.66", "B -1.95 -1.98 -0.77", "N -0.71 -2.73 -0.89"], "landing_from_below": ["P 0.49 -0.87 -2.59", "B -0.53 -0.15 -1.15", "N 0.25 0.58 -0.23", "B -1.74 2.43 0.04", "N -0.39 1.84 0.21", "B 1.86 -4.00 -0.25", "B 0.59 -2.10 -1.11", "N 1.83 -2.57 -0.51", "B 1.73 0.62 0.03", "N 2.94 -0.28 -0.13", "B 0.72 2.66 0.56", "N 1.94 1.92 0.56", "N 0.66 4.06 0.69", "B 3.01 -1.76 -0.28", "N 4.29 -2.48 -0.13", "B 4.27 0.39 0.03", "N 5.55 -0.33 -0.06", "B 3.19 2.59 0.52", "N 4.38 1.82 0.26", "B -3.08 0.30 -0.49", "N -1.92 -0.49 -0.89", "N -3.01 1.74 -0.22", "B -0.65 -4.05 -0.31", "B -1.94 -1.93 -0.70", "N -0.68 -2.68 -0.74"], "deepest_minimum": ["P -0.63 1.46 -2.27", "B -0.62 0.31 -0.54", "N 0.64 -0.38 -0.22", "B -1.91 2.55 -0.18", "N -0.62 1.83 -0.39", "B 1.87 -3.97 0.03", "B 0.63 -1.80 -0.11", "N 1.88 -2.53 0.00", "B 1.87 0.34 -0.11", "N 3.12 -0.36 0.01", "B 0.66 2.55 -0.18", "N 1.87 1.80 -0.12", "N 0.63 3.97 -0.05", "B 3.12 -1.81 0.03", "N 4.37 -2.52 0.08", "B 4.37 0.36 0.05", "N 5.62 -0.36 0.09", "B 3.13 2.52 -0.02", "N 4.37 1.80 0.04", "B -3.12 0.34 -0.11", "N -1.89 -0.38 -0.22", "N -3.12 1.80 -0.11", "B -0.62 -3.96 -0.03", "B -1.88 -1.80 -0.11", "N -0.62 -2.53 -0.12"]}, "run_times": ["r²SCAN+rVV10 relaxations of the perfect sheet's unit in VASP, at eight lattice constants (2 atoms): 412 s on 8 vCPUs (AMD EPYC).", "r²SCAN+rVV10 relaxation in VASP, with any trials of other spin states, 15 runs (72 to 73 atoms): 257 to 12,506 s each on 16 vCPUs (AMD EPYC, Intel Xeon).", "a search for resting places and paths, by the learned potential PET-MAD-S 1.6 (73 atoms): 1,380 s on 8 vCPUs (AMD EPYC).", "r²SCAN+rVV10 relaxation of one image across its path, in VASP, 71 runs (73 atoms): 789 to 5,554 s each on 16 vCPUs (AMD EPYC, Intel Xeon).", "r²SCAN+rVV10 search for a saddle in VASP, which didn't settle, 4 runs (73 atoms): 4,002 to 14,144 s each on 16 vCPUs (AMD EPYC, Intel Xeon).", "r²SCAN+rVV10 search for a saddle in VASP, with the guest's vibrations and any trials of other spin states there, 7 runs (73 atoms): 2,681 to 12,680 s each on 16 vCPUs (AMD EPYC, Intel Xeon).", "single points in VASP, with any trials of other spin states, by r²SCAN+rVV10, rev-vdW-DF2, RPBE+D3(0), 4 runs (72 to 73 atoms): 386 to 1,957 s each on 16 vCPUs (AMD EPYC).", "single points in VASP, with any trials of other spin states, by r²SCAN+rVV10, HSE06+D3(BJ), 4 runs (72 to 73 atoms): 375 to 1,051 s each on 32 vCPUs (AMD EPYC).", "single points in VASP, with any trials of other spin states, by r²SCAN+rVV10, rev-vdW-DF2, RPBE+D3(0) (1 atoms): 434 s on 8 vCPUs (AMD EPYC).", "single points in VASP, with any trials of other spin states, by r²SCAN+rVV10, HSE06+D3(BJ) (1 atoms): 282 s on 8 vCPUs (AMD EPYC).", "single points in VASP, with any trials of other spin states, by r²SCAN+rVV10 (1 atoms): 112 s on 8 vCPUs (AMD EPYC)."]}